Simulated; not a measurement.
{"formula": "LaNbRh2Bi2", "space_group": "Pmn2_1", "property": "refractive index and optical absorption", "method": {"name": "r²SCAN by independent particles, moved to HSE06's gap, without excitons, local fields, phonons or spin–orbit coupling", "program": "dft", "known_error": "In our tests on 54 crystals with direct gaps over 1.2 eV, it missed the refractive index measured below the gap by 3% on average, while Abbe numbers were about a quarter too high, and absorption near the edge was often only half the measured."}, "notes": ["If p, d or f levels of Bi form a band edge, spin–orbit coupling mixes them, which can brighten a weak or forbidden transition, though not one that parity forbids, and can shrink the spread between polarisations. r²SCAN misplaces the f levels of La, so the transitions from or to them are unreliable.", "The onsets share the error of HSE06's gap. In our tests on 13 compounds of Ru, Rh or Os without moments, to which it gave under 2.3 eV, HSE06's gap was always wider than the measured one, by 0.35 eV on average."], "caution": "Some of these results are doubtful; see the notes after them.", "structure": {"cell": {"a": 4.607, "b": 9.353, "c": 6.61}, "sites": [["La", "2a", 0, 0.1225, 0], ["Nb", "2a", 0, 0.6157, 0.0229], ["Rh", "2a", 0, 0.3969, 0.2805], ["Rh", "2a", 0, 0.8326, 0.2287], ["Bi", "2a", 0, 0.1408, 0.4958], ["Bi", "2a", 0, 0.6195, 0.5364]], "relaxed_in": "r²SCAN", "starting_structure": "a calculated one from the Open Quantum Materials Database"}, "values": {"refractive_index_at_long_wavelengths": 4.35, "electronic_permittivity": 18.9, "refractive_index_at_589_nm": 5.99, "refractive_index_at_589_nm_by_polarisation": {"along a": 5.9, "along b": 6.28, "along c": 5.82}, "birefringence_at_long_wavelengths": 0.118, "birefringence_at_589_nm": 0.46, "abbe_number": null, "onset_of_direct_absorption_at_1_per_μm_eV": 1.28, "onset_above_band_gap_eV": 0.25, "onset_of_direct_absorption_at_10_per_μm_eV": 1.66, "direct_absorption_at_589_nm_per_μm": 48, "efficiency_of_an_ideal_solar_cell_0.5_μm_thick_by_direct_absorption_percent": 25.4}, "ground_state": {"method": "r²SCAN", "program": "dft", "energy_above_hull_meV_per_atom": 67, "magnetic_order": "none"}, "notes_on_the_results": {"notes": ["Every transition is moved up by 0.34 eV, which makes the least direct gap 1.16 eV, as in HSE06. The band gap in HSE06 is 1.04 eV, and without phonons nothing is absorbed between the two.", "The transition across r²SCAN's least direct gap, at Γ, is weak: its Kane energy 2|p|²/m is 0.03 eV, as a mean over polarisations (0.08 along a, 0.00 along b and 0.00 along c). The first transition at that point whose mean Kane energy is 1 eV or more lies 0.51 eV higher.", "Some polarisation reaches 1 per μm at 1.26 eV, and at 1.47 eV all of them do, a spread of 0.21 eV. By axis, it is first reached at 1.27 eV along a, 1.47 eV along b and 1.26 eV along c.", "Up to 8 eV, the mean ε₂, smoothed by 0.1 eV, has a peak of 30 at 2.3 eV.", "Light of 589 nm lies above the direct gap, so the index there is the real part of a complex one, which we haven't tested and which can change fast with the wavelength. The mean index doesn't rise from 656 nm to 486, where it is 5.88 and 4.21, so it has no Abbe number.", "Sunlight (AM1.5G) offers 46.3 mA/cm² above the band gap of 1.04 eV, of which a film 500 nm thick on a mirror, with no reflection at its front, absorbs 37.4 by direct transitions. With only the radiative loss of a perfect absorber with that gap, a film's efficiency would be 25.4%.", "Spin–orbit coupling, which is left out, narrows the least direct gap by 0.12 eV, and may move the onsets by as much.", "The remaining notes are on the crystal's structure and ground state.", "Spin–orbit coupling narrows the gap in r²SCAN little, if at all. In our tests on such compounds of Pb, Bi or Po, that gap was typically 20 to 30% narrower than HSE06's, which may itself be too wide."]}, "run_times": {"this_property": ["HSE06 single point with band energies (12 atoms, 72 k-points, bands at 8 k-points): 43 s on 16 vCPUs (Intel Xeon).", "r²SCAN single point with independent-particle optics (12 atoms, 108 k-points, 195 bands, k·p interpolation between the k-points): 5.3 min on 4 vCPUs (Intel Xeon).", "r²SCAN single point with independent-particle optics (12 atoms, 108 k-points, 1 k-point for the optics, 73 empty bands): 2.4 min on 4 vCPUs (Intel Xeon).", "Together these used 43 vCPU-minutes."]}}